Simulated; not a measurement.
{"reaction": "LaCp3(NH2Me) → LaCp3 + MeNH2", "what": "Loss of NH2Me from tris(cyclopentadienyl)(methylamine)lanthanum as a neutral molecule, in the gas", "ligands": {"Cp": "cyclopentadienyl", "NH2Me": "methylamine"}, "about": "Each species is calculated as one uncharged molecule in vacuum, in its lowest form found, whatever its form in a real solid, liquid or vapour. Molecules are chosen to fill series, and some have never been made.", "series": ["Loss of L from LaCp3L as a neutral molecule, in the gas"], "method": {"program": "The DFT code, in Gaussian basis sets, with all electrons and scalar relativity (X2C).", "structures": "Shapes, conformers and spins were searched with the learned potential OrbMol-v2. The lowest few of each spin were then relaxed in PBE0-D3(BJ), which also gave the harmonic vibrations. That used x2c-TZVPPall on C and H, and the energies' basis on other atoms.", "energies": "Single points on those structures, each with a search for lower electronic states, in x2c-TZVPPall (quadruple zeta from K on) with added diffuse functions, and with no counterpoise correction. Open shells are unrestricted, and so is a singlet where that lowers it. Each species has the spin that is lowest in ωB97M-V, which is the main method. ωB97M(2) is a double hybrid.", "CCSD(T)": "On restricted Hartree–Fock orbitals, in x2c-TZVPPall, plus MP2's change on going to x2c-QZVPPall with added diffuse functions. Hf to Hg instead have cc-pwCVTZ-PP and cc-pwCVQZ-PP, with core potentials. The valence is correlated, with any shells just under it, and the rest is frozen. It isn't extrapolated to a complete basis.", "thermal_terms": "An ideal gas at 1 bar, of rigid rotors with PBE0-D3(BJ)'s unscaled harmonic vibrations. The entropy of modes under about 100 cm⁻¹ is damped by Grimme's formula. Only one conformer counts, so entropies and free energies of floppy molecules are rough. All the methods share these terms, and the spin–orbit shift.", "charges_and_bond_orders": "Intrinsic charges and spin populations come from the DFT code's own form of intrinsic atomic orbitals, and bond orders are Wiberg–Mayer indices in similar orbitals.", "spin_orbit_coupling": "Its shift is that of self-consistent two-component PBE0, in a triple-zeta basis with spin–orbit core potentials on heavy atoms. A light degenerate radical has its first-order lowering instead, and a free F, Cl or Br atom has its hydride's shift plus that lowering (an atom's from the DFT code's built-in PBE atom)."}, "check_against_measurements": "This reaction counts as unchecked, as the check had too few cases like it. On 25 measured binding enthalpies of neutral ligands (mostly CO on transition metals, and amines and ethers on group 13), ωB97M-V is off by a mean of 13 kJ/mol (12%), and misses the marks that were set beforehand.", "check_of_the_search": "Of 139 random reactions that were searched again, with 2.5 times the effort and other random starts, 0 of 263 species and 2 of 32 saddles came out over 4 kJ/mol lower. The largest fall in a barrier was 41 kJ/mol (13%). The reaction enthalpies moved by a mean of 0.1 kJ/mol (0.04%). That leaves out 1 whose repeat hadn't ended.", "products_less_reactants": {"enthalpy_at_298_K_kJ_per_mol": {"ωB97M-V": 86.5, "PBE0-D3(BJ)": 81.2, "r²SCAN-D4": 82.6, "ωB97M(2)": 86.7, "CCSD(T)": 87.4}, "agreement": "The 5 values agree on its sign. They span 6 kJ/mol, or 7% of ωB97M-V's.", "its_parts_kJ_per_mol": {"ωB97M-V electronic energy": 93.6, "spin–orbit shift": 0.0, "PBE0-D3(BJ) zero-point energy": -7.0, "heating to 298 K": 0.0}, "PBE0-D3(BJ)_entropy_at_298_K_J_per_mol_K": 150, "ωB97M-V_Gibbs_energy_at_1_bar_kJ_per_mol": {"298 K": 42, "500 K": 10, "700 K": -20}, "D3(BJ)_dispersion's_part_of_PBE0's_value_kJ_per_mol": 21.4}, "the_broken_bond_in_PBE0-D3(BJ)": {"ligand": "NH2Me", "distances_Å": {"La–N": 2.696}, "bond_order": 0.34, "relaxed_force_constant_N_per_m": 56, "ligand's_intrinsic_charge_e": 0.18, "ligand's_Bader_charge_e": 0.05, "electronic_energy_to_part_the_unrelaxed_fragments_kJ_per_mol": 94, "their_relaxation_afterwards_kJ_per_mol": {"the rest": -5, "the ligand": -1}}, "ceilings_on_the_rate": {"method": "A rough ceiling, as no path was searched: the equilibrium constant, times the rate at which the two products would rejoin if every collision of hard spheres 5 Å across did so, and at most kT/h. A barrier to rejoining, a change of spin or the need to line up makes the real rate lower, perhaps by powers of ten. It's the forward rate alone, in the high-pressure limit, so a small molecule at a reactor's pressure can be far slower, and a surface far faster. The rates aren't checked against measurements, and an error of 10 kJ/mol changes one 8-fold at 300 °C. The methods share their entropies, whose error can be tenfold too, and isn't in the spread.", "200 °C": {"log10_of_the_rate_per_s": {"ωB97M-V": 8.2, "PBE0-D3(BJ)": 8.8, "r²SCAN-D4": 8.7, "ωB97M(2)": 8.2, "CCSD(T)": 8.2}, "spread_across_methods_in_powers_of_ten": 0.7, "in_ωB97M-V": {"set_by": "the products' parting", "ΔH_kJ_per_mol": 84, "log10_of_the_prefactor_of_exp(−ΔH/RT)_per_s": 17.5}}, "300 °C": {"log10_of_the_rate_per_s": {"ωB97M-V": 9.9, "PBE0-D3(BJ)": 10.4, "r²SCAN-D4": 10.2, "ωB97M(2)": 9.9, "CCSD(T)": 9.8}, "spread_across_methods_in_powers_of_ten": 0.6, "in_ωB97M-V": {"set_by": "the products' parting", "ΔH_kJ_per_mol": 83, "log10_of_the_prefactor_of_exp(−ΔH/RT)_per_s": 17.4}}, "400 °C": {"log10_of_the_rate_per_s": {"ωB97M-V": 11.0, "PBE0-D3(BJ)": 11.4, "r²SCAN-D4": 11.3, "ωB97M(2)": 11.0, "CCSD(T)": 11.0}, "spread_across_methods_in_powers_of_ten": 0.5, "in_ωB97M-V": {"set_by": "the products' parting", "ΔH_kJ_per_mol": 81, "log10_of_the_prefactor_of_exp(−ΔH/RT)_per_s": 17.3}}}, "species": [{"species": "LaCp3(NH2Me)", "name": "tris(cyclopentadienyl)(methylamine)lanthanum", "formula": "C16H20LaN", "spin": "singlet", "starts_relaxed": {"by the learned potential": 48, "by DFT, until clearly higher": 1}, "in_PBE0-D3(BJ)": {"bonds_to_the_centre": [{"ligand": "Cp", "count": 1, "binds": "by 5 of its 5 possible donor atoms", "distances_Å": {"La–C": [2.821, 2.824, 2.837, 2.856, 2.856]}, "sum_of_those_bonds'_orders": 1.0, "ligand's_intrinsic_charge_e": -0.42}, {"ligand": "Cp", "count": 2, "binds": "by 5 of its 5 possible donor atoms", "distances_Å": {"La–C": [2.814, 2.819, 2.851, 2.853, 2.87]}, "sum_of_those_bonds'_orders": 1.0, "ligand's_intrinsic_charge_e": -0.42}, {"ligand": "NH2Me", "count": 1, "distances_Å": {"La–N": 2.696}, "bond_order": 0.34, "relaxed_force_constant_N_per_m": 56, "ligand's_intrinsic_charge_e": 0.18}], "angles_degrees": {"Cp–La–Cp": [118, 119], "Cp–La–N": [95, 97, 98]}, "centre's_charge_e": {"intrinsic": 1.08, "Bader": 1.89}, "dipole_moment_D": 4.0, "highest_filled_level_eV": -5.67, "orbital_gap_eV": 5.02, "zero_point_energy_kJ_per_mol": 833.1, "entropy_at_298_K_J_per_mol_K": 591, "strongest_harmonic_infrared_bands_[cm⁻¹,km/mol]": [[773, 192], [776, 346], [785, 174], [968, 164], [1040, 88]], "atoms_Å": "La 0.000 0.000 0.000; C -0.370 -2.596 1.131; C -1.371 -2.500 0.152; C -0.747 -2.499 -1.116; C 0.639 -2.595 -0.913; C 0.876 -2.639 0.476; H -0.529 -2.628 2.198; H -2.436 -2.477 0.341; H -1.245 -2.457 -2.074; H 1.393 -2.628 -1.686; H 1.842 -2.729 0.954; C 1.805 1.710 -1.329; C 0.553 2.275 -1.627; C -0.120 1.399 -2.503; C 0.714 0.294 -2.746; C 1.904 0.482 -2.016; H 2.562 2.145 -0.693; H 0.183 3.225 -1.269; H -1.088 1.573 -2.952; H 0.487 -0.548 -3.383; H 2.755 -0.184 -2.005; C 0.382 2.218 1.770; C -0.920 1.775 2.057; C -0.827 0.507 2.675; C 0.534 0.173 2.768; C 1.282 1.223 2.199; H 0.648 3.155 1.306; H -1.829 2.335 1.885; H -1.653 -0.088 3.038; H 0.938 -0.728 3.204; H 2.360 1.273 2.135; C -3.353 -0.037 -1.524; N -2.593 0.591 -0.442; H -4.367 0.359 -1.624; H -2.827 0.111 -2.466; H -3.413 -1.109 -1.345; H -3.051 0.429 0.447; H -2.577 1.597 -0.567"}}, {"species": "LaCp3", "name": "tris(cyclopentadienyl)lanthanum", "formula": "C15H15La", "spin": "singlet", "starts_relaxed": {"by the learned potential": 32, "by DFT, until clearly higher": 1}, "in_PBE0-D3(BJ)": {"bonds_to_the_centre": [{"ligand": "Cp", "count": 3, "binds": "by 5 of its 5 possible donor atoms", "distances_Å": {"La–C": [2.808, 2.81, 2.814, 2.815, 2.832]}, "sum_of_those_bonds'_orders": 1.06, "ligand's_intrinsic_charge_e": -0.38}], "angles_degrees": {"Cp–La–Cp": [120]}, "centre's_charge_e": {"intrinsic": 1.15, "Bader": 1.88}, "dipole_moment_D": 0.01, "highest_filled_level_eV": -5.94, "orbital_gap_eV": 4.54, "zero_point_energy_kJ_per_mol": 657.5, "entropy_at_298_K_J_per_mol_K": 501, "strongest_harmonic_infrared_bands_[cm⁻¹,km/mol]": [[230, 32], [263, 60], [783, 587], [793, 90], [1039, 93]], "atoms_Å": "La 0.000 0.000 0.000; C -1.678 0.941 -2.046; C -0.981 -0.130 -2.630; C 0.368 0.259 -2.779; C 0.499 1.575 -2.300; C -0.761 1.994 -1.834; H -2.733 0.961 -1.811; H -1.404 -1.080 -2.923; H 1.156 -0.336 -3.221; H 1.406 2.159 -2.287; H -0.994 2.967 -1.423; C 2.585 -0.332 1.067; C 2.692 0.777 0.198; C 1.975 1.843 0.767; C 1.424 1.395 1.987; C 1.813 0.057 2.177; H 3.047 -1.299 0.923; H 3.238 0.803 -0.733; H 1.873 2.835 0.350; H 0.839 1.990 2.676; H 1.560 -0.564 3.022; C -1.232 -2.513 0.309; C -2.313 -1.632 0.126; C -2.390 -0.798 1.256; C -1.367 -1.179 2.152; C -0.651 -2.237 1.567; H -0.924 -3.291 -0.376; H -2.965 -1.597 -0.734; H -3.130 -0.027 1.427; H -1.177 -0.741 3.121; H 0.187 -2.757 2.007"}}, {"species": "MeNH2", "name": "methylamine", "formula": "CH5N", "smiles": "CN", "spin": "singlet"}], "run_times": ["search over shapes, conformers and spins, with the learned potential OrbMol-v2, 3 runs (7 to 38 atoms): 12 to 643 s each on 4 vCPUs (AMD EPYC, Intel Xeon).", "PBE0-D3(BJ) relaxations and vibrations, in the DFT code, 2 runs (31 to 38 atoms): 278 to 843 s each on 16 vCPUs (AMD EPYC).", "single points in four functionals, with PBE0's charges and bond orders, in the DFT code, 2 runs (31 to 38 atoms): 197 to 460 s each on 16 vCPUs (AMD EPYC).", "PBE0-D3(BJ) relaxations and vibrations, in the DFT code (7 atoms): 18 s on 4 vCPUs (AMD EPYC).", "single points in four functionals, with PBE0's charges and bond orders, in the DFT code (7 atoms): 11 s on 4 vCPUs (AMD EPYC).", "PBE0 single points without and with spin–orbit coupling, in the DFT code, 2 runs (31 to 38 atoms): 15 to 37 s each on 16 vCPUs (AMD EPYC).", "CCSD(T) in a triple-zeta basis, and MP2 in a quadruple-zeta one, in the DFT code, 2 runs (31 to 38 atoms): 145 to 238 s each on one H200.", "PBE0 single points without and with spin–orbit coupling, in the DFT code (7 atoms): 3 s on 4 vCPUs (AMD EPYC).", "CCSD(T) in a triple-zeta basis, and MP2 in a quadruple-zeta one, in the DFT code (7 atoms): 5 s on 4 vCPUs (AMD EPYC).", "PBE0-D3(BJ) single points of the two unrelaxed fragments, in the DFT code (31 atoms): 41 s on 16 vCPUs (AMD EPYC)."]}